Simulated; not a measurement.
{"title": "A matched pair for the selective deposition of Mo: MoF₆, with no inhibitor, on TiN(100) and on Al₂O₃", "precursor": "MoF₆ [molybdenum hexafluoride]", "co-reactant": "H₂ [hydrogen]", "series": ["Selective deposition: each precursor, with no inhibitor, on two surfaces. The first is bare TiN(100), and the second is amorphous Al₂O₃ with 7.2 OH per nm²"], "method": "Plane-wave PAW DFT, on periodic slabs. Learned potentials quenched any glass and proposed the poses and paths, and r²SCAN+rVV10 refined the lowest, so it gives the structures, bond lengths and charges. The other functionals' energies are single points on those structures, with hybrids only where the slab has a gap. A lower pose or path may exist, and only a few sorts of first reaction were searched.", "known_errors": "Such calculations failed our test of whether they predict a measured selectivity. A kinetic rule, which we fixed beforehand, turned their energies into a call of growth on one surface, on the other, or with no selectivity. It was right for 22 of 50 published cases (44%), where always saying “no selectivity” is right for 25. Of the 25 selective cases it got 6 and had 3 backwards, and it called 9 of the other 25 selective. Where all the functionals agreed it was right for 19 of 38. On 24 further cases it got 11, as does that same guess. This tests the slabs, the energies and that rule together, and says nothing of any one energy's accuracy. The simpler comparisons of rates that are given here weren't tested themselves, and neither they nor the methods' agreement should be read as a forecast of whether or where a film grows. Each surface is one small, ideal patch, which is taken to stay as it is. A rate is that of the most reactive site that was found, however scarce, so a face with few such sites can seem as reactive as one with many. Steps, grain boundaries, dirt, later reactions, the precursor's decomposition in the gas and the growth of nuclei are left out, so a ratio of first steps' rates isn't a film's selectivity. This method's transition states missed our check against measurements: r²SCAN+rVV10 put 18 of 19, mostly of small molecules on silicon and metals, lower against the gas than experiments do, and was off by 0.38 eV on average (76% of their mean size, or 3.7 decades in a rate at 250 °C), and rev-vdW-DF2 by 0.30 eV (59%). A second check judged r²SCAN+rVV10's mean errors by pass marks that we fixed beforehand. Its measurements are mostly of small molecules, and its desorptions mostly of weakly bound ones, near 200 K. The 55 free-energy barriers to desorption from metals were 22% off, mostly too high, which passes, but is no better than guessing one value for all (rev-vdW-DF2 was 30% off, mostly too low, and misses). Without Au and Ag r²SCAN+rVV10's error is 32%, which would miss. The 31 on bare oxides and graphite were 18% off, which passes (rev-vdW-DF2 was 29% off, and misses). The 20 prefactors of desorption were 1.5 decades off, mostly too high, which only just passes, but is no better than guessing one value for all. The 16 free-energy barriers to a first reaction on metals were 26% off, mostly too low, which misses (rev-vdW-DF2 was 26% off, mostly too low, and misses). The 14 free-energy barriers to a layer's decomposition on metals were 51% off, mostly too high, which misses, and is no better than guessing one value for all (rev-vdW-DF2 was 50% off, and misses). The worst was four times too high, in a perfect layer that left its fragments no free site, and 3 more layers gave no value. The 10 chances that a precursor reacts at a collision were 4.2 decades off, too high in 8, which misses, and is no better than guessing one value for all (rev-vdW-DF2 was 4.0 decades off, too high in 8, and misses). About half of those references are our estimates from the dose that saturates a face, whereas the calculation is for its best site. The 12 chances that H₂ or CH₄ reacts at a collision with a metal were 1.6 decades off, too high in 12, which passes (rev-vdW-DF2 was 1.0 decades off, too high in 10, and passes). The 43 full layers' densities were 27% off, which misses. On metals the outcome was right for 42 of 43 molecules that react on heating, and 18 of 27 that leave whole, which misses. Another 5 of its slowest cases hadn't ended. No rate was checked for a precursor of Mo, Ru or Hf, on a native oxide, or for any precursor on a layer. The Al₂O₃ slab isn't in its lowest form. The values here count from the slab as it was prepared, unless they say otherwise.", "definitions": "Energies are electronic ones, in eV, with no zero-point term. A binding energy, a top and a reaction energy count from the surface and the molecule apart, and are negative where they lie lower. A reaction's top is its highest saddle, or what stands in for one, and its products may lie higher still. Its barrier is that top above the whole molecule's bound state, as it's given. No barrier was searched between that state and the gas or a path's start, so the desorption barrier is taken as the binding's size. A reaction's values are those of the site where its path was followed, and its product may lie lower at another. A table of the fastest reaction's rates takes each method's own fastest at each temperature. A star marks what is bound to the surface, and ·H a molecule or ligand that has taken up a hydrogen.", "rates": {"about": "Rates are by transition-state theory, from each named method's energies on r²SCAN+rVV10's structures, with a value for each temperature. The spread is the range of the methods' logarithms. rev-vdW-DF2 and optB88-vdW are close kin, so their agreement shows little. Gases are ideal, with their translation, rigid rotation, symmetry number and spin. Calculated vibrations are r²SCAN+rVV10's harmonic ones, of the whole molecule and of the surface's light atoms that it engages. A small imaginary one counts as real, and any under 50 cm⁻¹ is raised to that. Estimated vibrations come from a rule of ours, which turns a gas's rigid motions into soft vibrations and is fitted to calculated ones, so their prefactors are only typical ones. On 919 calculated states, most of them outside that fit, it misses the free energy's thermal part by 12% on average (about 13-fold in a rate at 280 °C), and by far more with bulky ligands, so it's shifted to match a like calculated state where there is one. Where H₂ meets a precursor's fragment, the estimate for a top or an added product is instead the median of the like calculated ones, which misses those by 7% on average. Every site is taken to cover 0.2 nm², to match the calculated one, to ignore its neighbours and to trap each molecule that strikes it while it's empty. Desorption follows from that by detailed balance. “At once” marks a constant over kT/h, about 10¹³ s⁻¹, where this theory fails and no spread is given. A reaction's rate is how fast an unreacted site is converted for good, if that were its only reaction. A product can fall back until its by-product leaves, or until a further step uses it up, which is assumed to take a second. Only the time that a site spends unreacted is counted, so a rate can exceed that step's. An H atom that splits off an arriving molecule on a metal is assumed not to return. The rate includes the wait for a molecule, so it can't exceed the collisions, and methods that all reach that limit may still differ on the barrier. Tunnelling, other conformers and a weakly bound molecule's free gliding are left out, so the spread isn't the whole error. These are single steps on an ideal face, and not rates of growth.", "celsius": [250, 400, 550], "pressures_Pa": {"co-reactant": 100}}, "surfaces": {"TiN(100)": {"is": "bare TiN(100)", "work_function_eV": {"r²SCAN+rVV10": 2.79}}, "Al₂O₃": {"is": "amorphous Al₂O₃ with 7.2 OH per nm²", "note": "This is one patch of 1.1 nm² of one glass, whose sites differ from each other and from other patches'.", "slab's_band_edges_from_the_vacuum_eV": {"r²SCAN+rVV10": {"highest_filled": -6.72, "lowest_empty": -2.14}, "HSE06-D3(BJ)": {"highest_filled": -7.6, "lowest_empty": -1.92}}}}, "precursor_on_the_clean_surfaces": {"TiN(100)": {"cell": "1.16 nm², 104 atoms before the gas, 3×3 k-points and 570 eV", "whole_molecule": {"held_by": "4 bonds between its F and the face's Ti and 1 bond between its Mo and the face's N", "shortest_distances_Å": {"its F to the face's Ti": 1.97, "its Mo to the face's N": 2.38}, "its_most_stretched_bond": "Mo–F, by 14%", "bader_charge_of_the_bound_molecule_e": -1.62, "binding_energy_eV": {"r²SCAN+rVV10": -5.4, "rev-vdW-DF2": -4.06, "optB88-vdW": -4.42, "spread": "1.34 eV (25%)"}, "vibrations": "calculated", "desorption": {"log10_prefactor_per_second_at_400_C": 17.2, "log10_rate_constant_per_second": {"r²SCAN+rVV10": [-33.7, -22.3, -15.2], "rev-vdW-DF2": [-20.8, -12.3, -7.0], "optB88-vdW": [-24.2, -15.0, -9.1], "spread": [12.9, 8.2]}}}, "fastest_reaction_by_r²SCAN+rVV10_at_400_C": {"equation": "MoF₆ → MoF₅* + F*", "sort": "scission of its Mo–F bond", "lengths_at_its_top_Å": {"Mo–F, parting": 2.56}, "bader_charge_of_the_gas's_atoms_at_its_end_e": -2.02, "top_eV": {"rev-vdW-DF2": -3.62, "optB88-vdW": -3.96}, "reaction_energy_eV": {"r²SCAN+rVV10": -7.09, "rev-vdW-DF2": -5.76, "optB88-vdW": -6.13, "spread": "1.33 eV (19%)"}, "vibrations": "calculated", "log10_prefactor_per_second_at_400_C": 12.6}}}, "co_reactant_on_the_clean_surface": {"TiN(100)": {"cell": "1.16 nm², 104 atoms before the gas, 3×3 k-points and 510 eV", "whole_molecule": {"held_by": "no bond or hydrogen bond, going by distances", "shortest_distances_Å": {"its H to the face's Ti": 2.24}, "bader_charge_of_the_bound_molecule_e": -0.02, "binding_energy_eV": {"r²SCAN+rVV10": -0.18, "rev-vdW-DF2": -0.12, "optB88-vdW": -0.13, "spread": "0.06 eV (33%)"}, "vibrations": "calculated", "desorption": {"log10_rate_constant_per_second": {"r²SCAN+rVV10": ["at once", "at once", "at once"], "rev-vdW-DF2": ["at once", "at once", "at once"], "optB88-vdW": ["at once", "at once", "at once"]}}}, "fastest_reaction_by_r²SCAN+rVV10_at_400_C": {"equation": "H₂ → H* + H*, on the face's metal atoms", "doubts": ["Some of these results are doubtful; see the notes after them."], "sort": "scission of its H–H bond on the face's metal atoms", "lengths_at_its_top_Å": {"H–H, parting": 1.4}, "bader_charge_of_the_gas's_atoms_at_its_end_e": -1.01, "barrier_eV": {"r²SCAN+rVV10": 1.18, "rev-vdW-DF2": 1.27, "optB88-vdW": 1.26, "spread": "0.09 eV (8%)"}, "top_eV": {"r²SCAN+rVV10": 1.01, "rev-vdW-DF2": 1.16, "optB88-vdW": 1.13, "spread": "0.15 eV (15%)"}, "reaction_energy_eV": {"r²SCAN+rVV10": 0.34, "rev-vdW-DF2": 0.64, "optB88-vdW": 0.52, "spread": "0.30 eV (88%)"}, "vibrations": "calculated", "log10_prefactor_per_second_at_400_C": 12.2, "notes_on_the_results": {"doubts": ["By r²SCAN+rVV10 at 400 °C its H could return within a second, so its rate holds only if that H is carried off."]}}, "log10_rate_of_the_fastest_reaction_per_site_per_second": {"r²SCAN+rVV10": [-5.1, -3.0, -1.7], "rev-vdW-DF2": [-6.6, -2.6], "optB88-vdW": [-6.3, -4.0, -2.5]}, "other_reactions": [{"equation": "H₂ → H* + H*, with one H going to the face's N", "r²SCAN+rVV10": {"top_eV": 0.68, "reaction_energy_eV": 0.59}, "notes_on_the_results": {"doubts": ["At 400 °C its product mostly falls back."]}}]}}, "co_reactant_on_what_the_precursor_leaves_at_250_C": {"Al₂O₃": {"cell": "1.11 nm², 118 atoms before the gas, 1×1 k-points and 570 eV", "whole_molecule": {"held_by": "no bond or hydrogen bond, going by distances", "shortest_distances_Å": {"its H to the face's Al": 2.56}, "bader_charge_of_the_bound_molecule_e": 0.0, "binding_energy_eV": {"r²SCAN+rVV10": -0.11, "rev-vdW-DF2": -0.09, "optB88-vdW": -0.12, "HSE06-D3(BJ)": -0.12, "ωB97M-V": -0.12, "spread": "0.03 eV (27%)"}, "vibrations": "calculated", "desorption": {"log10_rate_constant_per_second": {"r²SCAN+rVV10": ["at once", "at once", "at once"], "rev-vdW-DF2": ["at once", "at once", "at once"], "optB88-vdW": ["at once", "at once", "at once"], "HSE06-D3(BJ)": ["at once", "at once", "at once"], "ωB97M-V": ["at once", "at once", "at once"]}}}, "fastest_reaction_by_r²SCAN+rVV10_at_400_C": {"equation": "MoOF₅* + H₂ → MoHOF₄* + HF", "sort": "transfer of its hydrogen to the fragment's F", "lengths_at_its_top_Å": {"H–F, forming": 1.15, "Mo–H, forming": 1.85}, "barrier_eV": {"r²SCAN+rVV10": 1.63, "rev-vdW-DF2": 1.65, "optB88-vdW": 1.72, "HSE06-D3(BJ)": 1.71, "ωB97M-V": 1.75, "spread": "0.12 eV (7%)"}, "top_eV": {"r²SCAN+rVV10": 1.52, "rev-vdW-DF2": 1.56, "optB88-vdW": 1.6, "HSE06-D3(BJ)": 1.59, "ωB97M-V": 1.63, "spread": "0.11 eV (7%)"}, "reaction_energy_with_the_by_product_in_the_gas_eV": {"r²SCAN+rVV10": 1.05, "rev-vdW-DF2": 1.16, "optB88-vdW": 1.19, "HSE06-D3(BJ)": 0.97, "ωB97M-V": 0.78, "spread": "0.41 eV (39%)"}, "desorption_barrier_of_the_by_product_eV": {"r²SCAN+rVV10": 0.54, "rev-vdW-DF2": 0.55, "optB88-vdW": 0.58, "HSE06-D3(BJ)": 0.48, "ωB97M-V": 0.38, "spread": "0.20 eV (37%)"}, "vibrations": "calculated", "log10_prefactor_per_second_at_400_C": 10.8}, "log10_rate_of_the_fastest_reaction_per_site_per_second": {"r²SCAN+rVV10": [-11.7, -8.3, -6.2], "rev-vdW-DF2": [-12.1, -8.6, -6.4], "optB88-vdW": [-12.5, -9.0, -6.7], "HSE06-D3(BJ)": [-12.4, -8.9, -6.7], "ωB97M-V": [-12.8, -9.2, -6.9], "spread": [1.1, 0.9, 0.7]}, "other_reactions": [{"equation": "MoOF₅* + H₂ → MoHF₅(OH)*", "r²SCAN+rVV10": {"top_eV": 2.13, "reaction_energy_eV": 1.15}, "notes_on_the_results": {"doubts": ["At 400 °C its product mostly falls back."]}}]}}, "comparison": {"about": "These are calculated steps on ideal slabs, and no forecast of whether or where a film grows, even where the methods agree. A rule that we built on such steps called 22 of 50 published cases of selective deposition rightly (44%), where always saying “no selectivity” gets 25. What follows comes from the same states as the rates above. The precursor's uptake is how often an empty site gains it for at least a second. Where the bound molecule stays that long, every collision is assumed to count, less any that a calculated saddle before that state turns back. Otherwise it's the collisions times the chance of its likeliest reaction that leaves its central atom there. It has a range where a product can fall back or carry that atom off, or where the whole molecule, if it ignored its neighbours, would fill most sites but leaves within a second, as the further step that uses that state up takes a second or no time. Where r²SCAN+rVV10 has a by-product leave within that second, its calculated exit is the further step, and gives no range.", "log10_of_the_precursor's_uptake_on_TiN(100)_over_that_on_Al₂O₃": {"r²SCAN+rVV10": [0.0, 0.0, 0.3], "rev-vdW-DF2": [1.1, 2.0, 2.7], "optB88-vdW": [0.1, 0.7, 1.5], "spread": [1.1, 2.0, 2.4]}, "at_400_C": "By r²SCAN+rVV10, on TiN(100) the precursor binds by 5.4 eV and stays, and is assumed to be taken up at every collision, which is an upper limit, as any barrier on its way in is left out. On Al₂O₃ the precursor is taken up by reacting (MoF₆ → MoF₅* + F*, with one of the face's O pulled off it and onto the Mo in the product's settled form, so that the unit has no bond to the face), at very roughly 10^4 s⁻¹. On Al₂O₃ the top is approximate, so the rate is rough. On Al₂O₃ part of that reaction's way has no calculated top, so the rate may be too high. Its calculated uptake is within tenfold on the two by r²SCAN+rVV10 and optB88-vdW, but at least tenfold faster on TiN(100) by rev-vdW-DF2. It's over 1 s⁻¹ on both by all 3 methods."}, "run_times": {"about": "Measured hours of all the calculations that this pair draws on, most of which other records share. A card is a GPU.", "programs": ["dft", "dft", "PET-MAD-S 1.6.0", "simple-dftd3 1.7"], "r²SCAN+rVV10": {"core_hours": 387.17}, "rev-vdW-DF2": {"core_hours": 31.07}, "optB88-vdW": {"core_hours": 26.66}, "HSE06-D3(BJ)": {"core_hours": 5.44, "card_hours": 0.09}, "ωB97M-V": {"core_hours": 12.85, "card_hours": 0.12}, "searches, and other runs": {"core_hours": 163.36, "card_hours": 0.17}}}